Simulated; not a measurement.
{"formula": "RbK2CuF6", "space_group": "P2_1/c", "property": "orbital make-up of the electronic states", "method": {"name": "r²SCAN, with Löwdin's projections of the states", "program": "our DFT code", "known_error": "In our tests on 61 crystals, our DFT code and VASP agreed within 0.05 eV on a centre and 1 point on a share nine times in ten, but another choice of orbitals often changes a share by 10 to 60% of itself, and typically moves a centre by 0.1 eV, or by 0.3 for an early metal's d and 0.7 for a metal's p."}, "notes": ["Our DFT code projects the states on free atoms' orbitals, made orthogonal by Löwdin's method, and our own script averages over energy, so counts and shares are approximate.", "A shell's centre is the mean energy of the middle 80% of its filled states, over all its element's atoms, and its marks are the means around their 10% and 90% points. Its count includes its share of the bonds, so a formally empty shell has one too.", "What a shell has below the lowest energy that is counted, as in the 2s bands of N, O and F, is left out, so its count can be short.", "Energies are from the valence-band top, and states are counted down to −12 eV, or −17 for Rb 4p and K 3p. A shell may have gaps between its marks, so its centre is a mean and needn't be a level. Weight in a distant band can pull a mark far out, and the centre too.", "The shares of the highest filled and the lowest empty state are means over any states that are degenerate with them. Those within 0.3 eV can differ, since a flatter band nearby can outweigh that state.", "The rest of the states lies in shells that aren't named, such as most elements' outer s, or in no orbital, as between the atoms. Most metals' empty p shells aren't projected on, so their neighbours' counts and shares take in part of that weight.", "These states are calculated without spin–orbit coupling, which would split Rb 4p.", "The remaining notes are on the crystal's structure and ground state.", "r²SCAN can choose the wrong magnetic order, or give one to a crystal that really has none."], "caution": "The crystal's structure or ground state is in some doubt; see the notes after the results.", "values": {"filled_shells": {"Rb 4p": {"electrons_per_atom": 6.0, "centre_eV": -7.53, "lower_mark_eV": -7.6, "upper_mark_eV": -7.0}, "K 3p": {"electrons_per_atom": 6.0, "centre_eV": -10.14, "lower_mark_eV": -10.2, "upper_mark_eV": -10.1}, "Cu 3d": {"electrons_per_atom": 8.7, "centre_eV": -2.95, "lower_mark_eV": -4.9, "upper_mark_eV": -0.5}, "F 2p": {"electrons_per_atom": 5.7, "centre_eV": -1.56, "lower_mark_eV": -3.5, "upper_mark_eV": -0.6}}, "shares_within_0.3_eV_of_the_valence_band_top_percent": {"F 2p": 69, "Cu 3d": 28, "the rest": 3}, "shares_within_0.3_eV_of_the_conduction_band_bottom_percent": {"Cu 3d": 57, "F 2p": 40, "the rest": 3}, "shares_of_the_highest_filled_state_percent": {"F 2p": 69, "Cu 3d": 28, "the rest": 3}, "shares_of_the_lowest_empty_state_percent": {"Cu 3d": 57, "F 2p": 39, "the rest": 3}}, "structure": {"cell": {"a": 6.079, "b": 6.411, "c": 10.544, "beta": 124.85}, "sites": [["Rb", "2a", 0, 0, 0], ["K", "4e", 0.2275, 0.0546, 0.7456], ["Cu", "2d", 0.5, 0, 0.5], ["F", "4e", 0.2046, 0.1621, 0.4577], ["F", "4e", 0.2771, 0.7423, 0.9259], ["F", "4e", 0.4074, 0.0581, 0.2988]], "relaxed_in": "r²SCAN", "starting_structure": "a calculated one from the Alexandria database"}, "ground_state": {"method": "r²SCAN", "program": "our DFT code", "energy_above_hull_meV_per_atom": 27, "magnetic_order": "antiferromagnetic", "kind_of_order_is_decided_in_this_method": false}, "notes_on_the_results": {"notes": ["The highest energy at which Rb 4p holds most of the states is −7.48 eV, and the next band begins 2.35 eV above that. The highest energy at which K 3p holds most of the states is −10.03 eV, and the next band begins 2.40 eV above that.", "The remaining notes are on the crystal's structure and ground state.", "The magnetic order is undecided, since the lowest states are too close to rank with confidence.", "The gap depends on the order: in r²SCAN and on the same k-points, another state, with a net moment of 2.0 μB per formula unit, has a gap that is 0.13 eV narrower.", "Without a U, the gap in r²SCAN of a compound with moments on an open d shell can be several times too narrow."]}, "run_times": {"this_property": ["Our DFT code, r²SCAN single point with density of states (40 atoms, 36 k-points, 324-point k-mesh for the density of states, spin-polarised): 5.5 min on 16 vCPUs (Intel Xeon)."]}}